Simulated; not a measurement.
{"step": "Rh(EtCp)(cod)* + O* → Rh(cod)* + cyclo[C(CH2CH3)(O)CHCHCHCH]*", "abbreviations": {"EtCp": "ethylcyclopentadienyl, C7H9", "cod": "1,5-cyclooctadiene, C8H12"}, "face": "Rh(211)", "about": "Part of a network of reactions for the thermal atomic layer deposition of Rh on itself. The slab was cut from the crystal at rev-vdW-DF2's lattice (a = 3.811 Å), and is 8.4 Å thick, with its lowest 50% of atoms held. It has (111) terraces three atoms wide, between (100) steps. In rev-vdW-DF2's tests of this slab with Cl, CO and an adatom, a finer k-mesh than the energies' moved an energy of adsorption by up to 0.02 eV (1.3%), a wider cell (where the site was the same) by 0.006 eV (0.4%), and more held layers by 0.03 eV (1.7%), where the percentages are of those energies' mean size. The clean slab has no moment in rev-vdW-DF2, but r²SCAN+rVV10 has a magnetic state that is 2 meV an atom lower, which isn't used.", "method": "Plane-wave PAW DFT in our DFT code. rev-vdW-DF2 made the structures and vibrations, from starts that learned potentials proposed, and r²SCAN+rVV10, optB88-vdW and RPBE are single points on those structures. optB88-vdW is close kin to rev-vdW-DF2, so their agreement shows little, and RPBE has no dispersion, so it binds large fragments too weakly. A star marks what is adsorbed. Each fragment is alone in its cell on a clean face, where a film that grows is crowded and rough. Energies are electronic, with no zero-point energy unless they say so. The slab is Rh120, with its lowest 60 atoms held, in a cell of 1.78 nm² by 27.5 Å, with a dipole correction. Its k-mesh is 2×2 shifted for structures and 2×2 shifted for energies, which are extrapolated from a Gaussian smearing of 0.2 eV. Each energy had a search for lower electronic states. rev-vdW-DF2's also tested for a magnet, and the other methods have spin only where it found one. Reactants and products are each at their lowest found, and apart, from runs that aren't among those timed here. For a metal complex that any cycle doses, a whole silane, H2, O2, O3 and N2O, that is only among the forms in which it lands from the gas.", "search": "The learned potential PET-MAD began 64 scans, and refined the lowest. Another learned potential climbed from 32 copies of the lowest tops.", "known_errors": ["Against 9 binding energies of H, O and small molecules on Ru, Rh and Ir, derived from measurements, the mean absolute error was 0.33 eV (29% of the mean size) in rev-vdW-DF2, 0.49 (43%) in r²SCAN+rVV10, 0.33 (29%) in optB88-vdW and 0.29 (25%) in RPBE. In rev-vdW-DF2, all of them were too strong. RPBE's error is mostly that of NH₃ and two alkanes, which it binds too weakly or not at all. In rev-vdW-DF2, 7 differences between them of over 0.2 eV (0.61 on average) were 25% off, and 100% had the right sign. So rev-vdW-DF2 missed our pass mark (0.2 eV and 25%, with differences under 50% off and 85% right in sign). Trends between faces are barely tested. No measured case had a halogen, a precursor or a large ligand, or was on Mo or a compound.", "In all 26 whole reactions that were checked against tabulated enthalpies (of metal halides, carbonyls and RuO₄), all four methods put the way from the gaseous precursor to the film too far uphill, by a mean 1.6 to 1.9 eV a molecule (47% to 57% of the mean size). Their spread doesn't show this error, and how it's shared among the steps is unknown.", "A random 162 steps were searched again on PET-MAD alone, about three times as hard and from another seed. In rev-vdW-DF2 its top was over 0.1 eV lower (about 14% of a typical barrier) in 24, and that much higher in 11. Only 10 of the lower ones were converged saddles that lead to the products, and those were at most 0.5 eV lower.", "As a test of the program alone, VASP made r²SCAN+rVV10 single points on the same structures for 1099 steps of smaller fragments without spin. Its barriers differed from our DFT code's by a mean 0.004 eV (0.6% of their mean size), and by at most 0.03."], "outcome": "Its barrier is unknown, which doesn't show that the step is slow. DFT converged no saddle on the lowest proposed path, and gave no sound estimate of its top.", "reaction_energy_eV": {"rev-vdW-DF2": -0.72, "r²SCAN+rVV10": -0.73, "optB88-vdW": -0.76, "RPBE": -1.32, "range": "0.60 eV, 68% of their mean size (0.04 eV without RPBE)", "signs": "agree"}, "notes": ["Whatever has over nine atoms other than H is in a wider cell than the rest. Each energy is taken against its own cell's clean slab."], "doubts": ["Some of these results are doubtful; see the notes after them."], "notes_on_the_results": {"doubts": ["Rh(EtCp)(cod)* has a ring that lies on the slab, and holds its Rh by only one carbon, so it's well on the way to splitting."]}, "run_times": ["a search for a fragment's poses with the learned potential PET-MAD (157 atoms): 3,440 s on 16 vCPUs (AMD EPYC).", "a search for a step's saddles with the learned potential PET-MAD (158 atoms): 9,010 s on 16 vCPUs (Intel Xeon).", "rev-vdW-DF2 search for a saddle and its ends in our DFT code, with the learned potential PET-MAD choosing the steps (158 atoms): 9,885 s on 16 vCPUs (AMD EPYC).", "rev-vdW-DF2 relaxation of a slab in our DFT code (120 atoms): 124 s on 16 vCPUs (AMD EPYC).", "rev-vdW-DF2 single point on a slab in our DFT code, with a search for lower electronic states, 2 runs (120 atoms): 92 to 717 s each on 16 vCPUs (AMD EPYC).", "r²SCAN+rVV10 single point on a slab in our DFT code, with a search for lower electronic states (120 atoms): 231 s on 16 vCPUs (AMD EPYC).", "optB88-vdW single point on a slab in our DFT code, with a search for lower electronic states (120 atoms): 150 s on 16 vCPUs (AMD EPYC).", "RPBE single point on a slab in our DFT code, with a search for lower electronic states (120 atoms): 76 s on 16 vCPUs (AMD EPYC).", "searches for saddles and their ends with a learned potential, and not DFT (158 atoms): 35 s on one shared H100.", "rev-vdW-DF2 relaxation of a held top in our DFT code, with the learned potential PET-MAD choosing the steps (158 atoms): 556 s on 16 vCPUs (AMD EPYC)."]}